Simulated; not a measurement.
{"formula": "MnPtSbO6", "space_group": "Pc", "property": "piezoelectric response", "method": {"name": "r²SCAN+U (U = 1.7 eV on Mn), from the Berry phases and stresses of strained cells, the Born charges and the vibrations at Γ, at 0 K, with those charges from Berry phases, and with the electronic permittivity in HSE06, in its magnetic order", "program": "dft", "known_error": "In our tests of r²SCAN on three crystals like wurtzite, d₃₃ was 2 to 20% from the measured one, and a soft crystal's coefficients, or those whose electrons' and atoms' parts largely cancel, can be much further off; none of those tests was on a magnet."}, "notes": ["Perturbation theory here doesn't take r²SCAN with spin, so the electronic permittivity, on which k² and g rest in part, is HSE06's. In our tests HSE06's electronic permittivity was 5% below the measured one in MnO, and 7 to 25% below PBEsol+U's in four oxides.", "The coefficients are the independent ones of one domain, in Voigt's notation, with x along a and y in the plane of a and b. e is for a held strain, and d for a free crystal. Both change sign in the inverted crystal.", "The values leave out spin–orbit coupling.", "The remaining notes are on the crystal's structure and ground state.", "In our tests on oxides, the gap in r²SCAN with a U missed measured ones by 0.5 eV on average, and was about as often too wide as too narrow.", "r²SCAN+U can choose the wrong magnetic order, or give one to a crystal that really has none."], "structure": {"cell": {"a": 4.599, "b": 4.603, "c": 10.301, "beta": 114.88}, "sites": [["Mn", "2a", 0, 0.2488, 0], ["Pt", "2a", 0.3324, 0.2391, 0.3342], ["Sb", "2a", 0.665, 0.2629, 0.6681], ["O", "2a", 0.0229, 0.0729, 0.8351], ["O", "2a", 0.3105, 0.4483, 0.5018], ["O", "2a", 0.3619, 0.0401, 0.1679], ["O", "2a", 0.6364, 0.4602, 0.8319], ["O", "2a", 0.6959, 0.0611, 0.5022], ["O", "2a", 0.9728, 0.4272, 0.1634]], "relaxed_in": "r²SCAN+U (U = 1.7 eV on Mn)", "starting_structure": "a guess, made by putting other elements into another crystal's structure, and relaxing or resizing it with learned potentials"}, "values": {"largest_longitudinal_e_C_per_m2": 0.54, "largest_longitudinal_d_pC_per_N": 3.1, "largest_shear_d_pC_per_N": 5.4, "size_of_hydrostatic_d_pC_per_N": 1.4, "largest_longitudinal_g_mV_m_per_N": 29.8, "largest_thickness_coupling_k2_percent": 0.7, "largest_shear_thickness_coupling_k2_percent": 2.5, "largest_clamped_film_e31f_C_per_m2": 0.67, "largest_harvesting_figure_GPa": 4.3, "e_C_per_m2": {"e11": -0.13, "e12": -0.09, "e13": 0.12, "e15": 0.08, "e24": 0.08, "e26": 0.05, "e31": 0.37, "e32": 0.39, "e33": -0.54, "e35": -0.11}, "d_pC_per_N": {"d11": -0.9, "d12": -0.3, "d13": 0.8, "d15": 0.8, "d24": 0.9, "d26": 0.4, "d31": 2.0, "d32": 2.4, "d33": -3.1, "d35": -1.3}, "elastic_constants_GPa": {"C11": 246, "C12": 184, "C13": 181, "C22": 242, "C23": 180, "C33": 431, "C44": 104, "C55": 103, "C66": 147, "C15": 3.0, "C25": 2.3, "C35": -3.7, "C46": -16.2}}, "ground_state": {"method": "r²SCAN+U", "program": "dft", "energy_above_hull_meV_per_atom": 16, "magnetic_order": "ferromagnetic"}, "notes_on_the_results": {"notes": ["The longitudinal e is largest in size along (x, y, z) = (0.04, 0.00, 1.00), at −0.54 C/m². Of that, −0.22 comes from the electrons with the atoms held, and −0.32 from the atoms' shifts, to which the vibration at 479 cm⁻¹ (97% O, by kinetic energy) gives −0.19.", "A plate's most nearly longitudinal thickness vibration has a coupling k² of up to 0.7%, with the plate's normal along (x, y, z) = (0.06, 0.00, 1.00). Along it, the static permittivity with the cell held is 11.5, and the stiffness against stretching is 429 GPa. A shear thickness vibration's k² is up to 2.5%, with the normal along (x, y, z) = (−0.61, 0.00, 0.79). Its motion is along (x, y, z) = (0.87, 0.00, 0.50), with an e of 0.45 C/m² in size and a stiffness at zero field of 73.1 GPa. The static permittivity along that normal is 11.9.", "In a film that its substrate holds in the plane, the transverse coefficient e₃₁,f, which is the charge on its faces for a stretch in the plane, is up to 0.67 C/m² in size, with the film's normal along (x, y, z) = (−0.20, 0.28, 0.94). With that normal, e₃₁,f is +0.67 C/m² for a stretch along (x, y, z) = (0.68, 0.73, −0.07), against +0.35 for one across that. Of the +0.67, +0.22 comes from the electrons with the atoms held, and +0.45 from the atoms' shifts. The harvesting figure e₃₁,f²/ε is up to 4.3 GPa, with the normal along (x, y, z) = (−0.19, 0.27, 0.94), where the film's relative permittivity is 11.9.", "In size, the largest longitudinal d is 3.1 pC/N, along (x, y, z) = (0.04, 0.00, 1.00). The largest voltage coefficient g of a plate with electrodes on its faces, which is d over the free crystal's permittivity, both along its normal, is 29.8 mV m/N, along (x, y, z) = (0.06, 0.00, 1.00). The largest shear coefficient of any cut is 5.4 pC/N in size, with the field along (x, y, z) = (−0.55, 0.00, 0.84), and the shear in a plane that contains the field. The hydrostatic coefficient, which is the polarisation that an equal pressure on all sides gives, is 1.4 pC/N in size.", "For comparison, the crystal was relaxed again and calculated wholly in PBEsol, with a U of 3.9 eV on Mn. Its volume there is 0.2% larger. Its gap on the k-mesh is then 0.33 eV. That gives a largest longitudinal e of 0.48 C/m² and d of 3.0 pC/N. That relaxation, and any run in PBEsol with phonons or Berry phases, count in this record's times, but not in its values."]}, "run_times": {"this_property": ["r²SCAN+U finite-difference Γ-point phonons with their ground state (18 atoms, 196 k-points, spin-polarised): 40 min on 16 vCPUs (Intel Xeon).", "r²SCAN+U single point with Berry-phase polarisation, 64 runs (18 atoms, spin-polarised): from 34 s (256 k-points) to 2.5 min (500 k-points) on 16 vCPUs, summing to 68 min.", "HSE06 single point (18 atoms, 40 k-points, spin-polarised): 4.5 min on 16 vCPUs (Intel Xeon).", "HSE06 DFPT permittivity and Born charges with their ground state (18 atoms, 40 k-points, further k-points of its own for the field's response, spin-polarised): 8.4 min on 32 vCPUs (Intel Xeon).", "PBEsol+U single point, 4 runs (18 atoms, spin-polarised): from 11 s (48 k-points) to 21 s (24 k-points, light settings) on 4 vCPUs, summing to 65 s.", "PBEsol+U single point, 2 runs (18 atoms, spin-polarised): 41 s (192 k-points) and 42 s (196 k-points) on 16 vCPUs (Intel Xeon).", "PBEsol+U search for the lowest filling of the orbitals, 2 runs (18 atoms, 18 k-points, spin-polarised, light settings): 10 to 21 s each on 4 vCPUs.", "PBEsol+U relaxation (18 atoms, 100 k-points, spin-polarised, 8 steps): 45 s on 16 vCPUs (Intel Xeon).", "PBEsol+U single point with band energies, 3 runs (18 atoms, 196 k-points, spin-polarised): from 30 s (bands at 25 k-points) to 82 s (bands at 191 k-points) on 16 vCPUs (Intel Xeon), summing to 2.4 min.", "PBEsol+U DFPT Γ-point phonons, permittivity and Born charges with their ground state (18 atoms, 196 k-points, further k-points of its own for the field's response, spin-polarised): 12 min on 16 vCPUs (Intel Xeon).", "PBEsol+U single point with Berry-phase polarisation, 9 runs (18 atoms, 500 k-points, spin-polarised): 43 s to 2.5 min each on 16 vCPUs, summing to 14 min.", "Together these used 43 vCPU-hours."]}}